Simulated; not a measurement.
{"formula": "Na2LaTcN4", "space_group": "Pmn2_1", "property": "effective masses", "method": {"name": "r²SCAN without spin–orbit coupling or phonons, as the bare bands' conductivity masses, averaged over each edge's carriers at 300 K", "program": "The DFT code and BoltzTraP2 26.3.1", "known_error": "We have no test on bands as narrow as its holes', whose masses depend strongly on the functional, and whose real carriers often hop as small polarons, while in our tests the electrons' masses of 12 semiconductors were 8% off HSE06's."}, "notes": ["A carrier's mass is the harmonic mean over directions.", "The distance to the next band is the least at one k-point, among the states within 0.1 eV of the edge.", "Coordinates of k are in the reciprocal axes of the conventional cell.", "The remaining notes are on the crystal's structure and ground state.", "The gap in r²SCAN is typically 20 to 30% too narrow, by our tests."], "caution": "Some of these results are doubtful; see the notes after them.", "values": {"electron_mass_mₑ": 2.3, "electron_masses_by_direction_mₑ": {"along c": 1.9, "along a": 2.2, "along b": 3.2}, "electron_density_of_states_mass_mₑ": 5.8, "effective_density_of_conduction_states_at_300_K_per_cm3": 3.5e+20, "conduction_bottom_at": "near k = (0.5, 0.18, 0.4)", "distance_to_the_next_conduction_band_eV": 0.0, "hole_mass_mₑ": 3.9, "hole_masses_by_direction_mₑ": {"along a": 3.2, "along c": 3.9, "along b": 4.9}, "hole_density_of_states_mass_mₑ": 8.6, "effective_density_of_valence_states_at_300_K_per_cm3": 6.4e+20, "valence_top_at": "near k = (0, 0.3, 0)", "distance_to_the_next_valence_band_eV": 0.0}, "structure": {"cell": {"a": 7.12, "b": 6.783, "c": 5.556}, "sites": [["Na", "4b", 0.2404, 0.145, 0], ["La", "2a", 0, 0.3795, 0.4908], ["Tc", "2a", 0, 0.6846, 0.0265], ["N", "2a", 0, 0.4213, 0.965], ["N", "2a", 0, 0.6973, 0.3473], ["N", "4b", 0.2131, 0.8008, 0.9201]], "relaxed_in": "r²SCAN", "starting_structure": "a calculated one from the Alexandria database"}, "ground_state": {"method": "r²SCAN", "program": "dft", "energy_above_hull_meV_per_atom": 8, "magnetic_order": "none"}, "notes_on_the_results": {"notes": ["HSE06 puts the valence top near k = (0.38, 0.5, 0.45), so the holes' masses may differ from these."]}, "run_times": {"this_property": ["r²SCAN single point with band energies, 2 runs (16 atoms, 36 k-points): 10 s (bands at 2 k-points) and 18 s (bands at 45 k-points) on 4 vCPUs (Intel Xeon).", "r²SCAN single point with band energies, 5 runs (16 atoms, 36 k-points): from 14 s (bands at 63 k-points) to 51 s (bands at 320 k-points) on 16 vCPUs, summing to 2.6 min.", "BoltzTraP2, band interpolation and Boltzmann transport (16 atoms, 10 bands, 582 irreducible k-points): 27 s on 4 vCPUs (AMD EPYC).", "Together these used 46 vCPU-minutes."]}}